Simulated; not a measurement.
{"step": "CH3CH2CH2* → CH3CH2CH* + H*", "face": "hexagonal MoSi₂(10-11)", "about": "Part of a network of reactions for the thermal atomic layer deposition of MoSi2 on itself. The slab was cut from the crystal at rev-vdW-DF2's lattice (a = 4.612, c = 6.600 Å), and is 6.8 Å thick, with its lowest 45% of atoms held and Si outermost. In rev-vdW-DF2 it had the lowest surface energy, by only 0.7%, of 24 endings of 6 low-index faces that aren't polar, each in its smallest cell, at chemical potentials midway between those of the film's equilibria with its two neighbouring solids. In rev-vdW-DF2's tests of this slab with Cl, CO and an adatom, a finer k-mesh than the energies' moved an energy of adsorption by up to 0.02 eV (1.5%), a wider cell (where the site was the same) by 0.02 eV (1.3%), and more held layers by 0.03 eV (2.0%), where the percentages are of those energies' mean size. The solid MoSi2 of a cycle's reactions is the usual form, against which this one's static energy is +0.028 eV an atom in rev-vdW-DF2. The film is taken to be this form of the crystal, though it may grow in another, or be amorphous.", "method": "Plane-wave PAW DFT in our DFT code. rev-vdW-DF2 made the structures and vibrations, from starts that learned potentials proposed, and r²SCAN+rVV10, optB88-vdW and RPBE are single points on those structures. optB88-vdW is close kin to rev-vdW-DF2, so their agreement shows little, and RPBE has no dispersion, so it binds large fragments too weakly. A star marks what is adsorbed. Each fragment is alone in its cell on a clean face, where a film that grows is crowded and rough. Energies are electronic, with no zero-point energy unless they say so. The slab is Mo18Si42, with its lowest 27 atoms held, in a cell of 1.07 nm² by 25 Å, with a dipole correction. Its k-mesh is 2×2 shifted for structures and 3×3 for energies, which are extrapolated from a Gaussian smearing of 0.2 eV. Each energy had a search for lower electronic states. rev-vdW-DF2's also tested for a magnet, and the other methods have spin only where it found one. Wavenumbers are with the slab held still, so by the reduced mass the stretch of a bond to one of its atoms is too low, by up to about half where that atom is much the lighter. Reactants and products are each at their lowest found, and apart, from runs that aren't among those timed here. Atoms count as bonded within 1.22 times the sum of their covalent radii plus 0.1 Å, and hollows of different stacking aren't told apart.", "search": "The learned potential PET-MAD began 18 scans and 40 guesses with the bonds half made, and refined the lowest, which it also tried at 24 other places. Another learned potential climbed from 32 copies of the lowest tops. DFT tried 2 of the lowest paths, and a lower one may exist. Moves between sites and conformers are taken to be faster than the step. One calculator jumped between all these structures, which is the likely cause of any warning on its trajectory's energy.", "known_errors": ["Against 15 barriers of small molecules on Ru, Rh, Ir and NiAl, derived from measurements (three are those of functionals that match molecular beams, one of them RPBE), the mean absolute error was 0.41 eV (46% of the mean size) in rev-vdW-DF2, 0.50 (55%) in r²SCAN+rVV10, 0.35 (39%) in optB88-vdW and 0.16 (18%) in RPBE. On average rev-vdW-DF2 put the 7 from the gas 0.56 eV (77%) too low, the 5 splittings on the surface 0.29 eV (31%) too low and the 3 recombinations 0.28 eV (22%) too high. In rev-vdW-DF2, 29 differences between them of over 0.2 eV (0.87 on average) were 58% off, and 86% had the right sign. So rev-vdW-DF2 missed our pass mark (0.2 eV and 25%, with differences under 50% off and 85% right in sign). RPBE met it. Trends between faces are barely tested. No measured case had a halogen, a precursor or a large ligand, or was on Mo or a silicide.", "A random 162 steps were searched again on PET-MAD alone, about three times as hard and from another seed. In rev-vdW-DF2 its top was over 0.1 eV lower (about 14% of a typical barrier) in 24, and that much higher in 11. Only 10 of the lower ones were converged saddles that lead to the products, and those were at most 0.5 eV lower.", "As a test of the program alone, VASP made r²SCAN+rVV10 single points on the same structures for 1099 steps of smaller fragments without spin. Its barriers differed from our DFT code's by a mean 0.004 eV (0.6% of their mean size), and by at most 0.03."], "outcome": "The top is a saddle that was converged on DFT's forces, with a negative curvature along its mode. DFT relaxations from its two sides gave the structures before and after it. Those could stop at 0.05 eV/Å, so either may be a shelf and no true minimum.", "top_above_the_reactants_eV": {"rev-vdW-DF2": 0.76, "r²SCAN+rVV10": 0.82, "optB88-vdW": 0.83, "RPBE": 1.01, "range": "0.25 eV, 29% of their mean size (0.07 eV without RPBE)"}, "reaction_energy_eV": {"rev-vdW-DF2": -0.1, "r²SCAN+rVV10": -0.16, "optB88-vdW": -0.07, "RPBE": -0.04, "range": "0.12 eV, of values near zero (0.09 eV without RPBE)", "signs": "agree"}, "rates": {"about": "By transition-state theory, at kT/h over the highest in free energy of the top and the two sides, with no tunnelling, diffusion or count of equivalent paths. Where two fragments meet, a constant is per site, and is to be multiplied by both coverages. The adsorbate's atoms vibrate harmonically on a rigid slab, with imaginary modes and those under 50 cm⁻¹ raised to that, which understates the entropy of what is loosely bound.", "°C": [200, 300, 400], "forward": {"rev-vdW-DF2_zero_point_change_to_the_top_eV": -0.16, "rev-vdW-DF2_prefactor_over_the_top_at_300_°C_per_s": "2.1e+12", "log10_rate_constant_per_s": {"rev-vdW-DF2": [5.9, 7.1, 7.9], "r²SCAN+rVV10": [5.3, 6.5, 7.4], "optB88-vdW": [5.2, 6.5, 7.4], "RPBE": [3.2, 4.8, 6.0], "range": [2.7, 2.3, 1.9], "range_without_RPBE": [0.7, 0.6, 0.5]}}, "backward": {"rev-vdW-DF2_zero_point_change_to_the_top_eV": -0.04, "rev-vdW-DF2_prefactor_over_the_top_at_300_°C_per_s": "5.1e+12", "log10_rate_constant_per_s": {"rev-vdW-DF2": [4.0, 5.6, 6.7], "r²SCAN+rVV10": [2.7, 4.5, 5.8], "optB88-vdW": [3.5, 5.2, 6.3], "RPBE": [1.9, 3.8, 5.2], "range": [2.1, 1.8, 1.5], "range_without_RPBE": [1.3, 1.1, 0.9]}}}, "in_rev-vdW-DF2": {"apart": {"CH3CH2CH2*": "C to 1 Si", "CH3CH2CH*": "C to 2 Si", "H*": "H to 1 Mo and 1 Si"}, "along_the_path": {"before": {"eV_against_the_top_on_the_structures_mesh": -0.63, "parting_C1–H3_Å": 1.14, "bonded": "C to 1 Si; H to 1 Mo"}, "top": {"eV_against_the_top_on_the_structures_mesh": 0.0, "parting_C1–H3_Å": 1.67, "bonded": "C to 1 Mo and 1 Si; H to 1 Mo"}, "after": {"eV_against_the_top_on_the_structures_mesh": -0.2, "parting_C1–H3_Å": 2.32, "bonded": "C to 1 Mo and 1 Si; H to 1 Mo and 1 Si"}}, "at_the_top": {"bonds_to_the_slab_Å": {"C1–Si(s)": [1.9], "C1–Mo(s)": [2.41], "H3–Mo(s)": [1.8]}, "own_bonds_Å": {"C1–C4": 1.53, "C4–C7": 1.53}, "bader_charge_e": -1.0, "bader_charges_e": {"C1": -0.88, "C4": 0.06, "C7": 0.02}, "work_function_eV": {"clean": 5.07, "with_it": 4.62}, "d_band_centre_of_the_bonded_atoms_when_clean_eV": -0.1, "largest_move_of_a_slab_atom_Å": 0.32, "wavenumbers_cm-1": "906i 75 108 143 231 251 292 376 537 626 757 890 1005 1015 1038 1046 1200 1254 1298 1354 1414 1433 1436 1633 2893 2909 2925 2942 2974 3008", "structure_Å": "C1 0.00 0.00 1.00; H2 -0.44 0.81 1.60; H3 1.01 1.26 0.56; C4 0.81 -0.90 1.92; H5 1.27 -1.73 1.36; H6 0.12 -1.37 2.65; C7 1.90 -0.15 2.70; H8 1.48 0.70 3.26; H9 2.41 -0.82 3.41; H10 2.67 0.25 2.02; Mo(s) 0.86 0.71 -1.15; Si(s) -1.49 -0.73 0.06"}}, "run_times": ["a search for a fragment's poses with the learned potential PET-MAD (70 atoms): 430 s on 16 vCPUs (AMD EPYC).", "a search for a step's saddles with the learned potential PET-MAD (70 atoms): 630 s on 16 vCPUs (AMD EPYC).", "rev-vdW-DF2 search for a saddle and its ends in our DFT code, with the learned potential PET-MAD choosing the steps (70 atoms): 271 s on 16 vCPUs (AMD EPYC).", "rev-vdW-DF2 relaxation of a slab in our DFT code (60 atoms): 35 s on 16 vCPUs (Intel Xeon).", "rev-vdW-DF2 single point on a slab in our DFT code, with a search for lower electronic states, 3 runs (60 to 70 atoms): 21 to 192 s each on 16 vCPUs (AMD EPYC, Intel Xeon).", "r²SCAN+rVV10 single point on a slab in our DFT code, with a search for lower electronic states, 2 runs (60 to 70 atoms): 92 to 94 s each on 16 vCPUs (AMD EPYC, Intel Xeon).", "optB88-vdW single point on a slab in our DFT code, with a search for lower electronic states, 2 runs (60 to 70 atoms): 38 to 49 s each on 16 vCPUs (Intel Xeon).", "RPBE single point on a slab in our DFT code, with a search for lower electronic states, 2 runs (60 to 70 atoms): 33 to 58 s each on 16 vCPUs (Intel Xeon).", "searches for saddles and their ends with a learned potential, and not DFT (70 atoms): 28 s on one shared H100.", "rev-vdW-DF2 force constants of an adsorbate by finite differences in our DFT code, 2 runs (70 atoms): 580 to 994 s each on 16 vCPUs (Intel Xeon)."]}